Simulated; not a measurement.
{"formula": "Sc4GeSiC2", "space_group": "P-6m2", "property": "relaxed structure and formation energy", "method": {"name": "r²SCAN", "program": "dft", "known_error": "On alloys and other crystals with few anions or none in our tests, it missed measured formation enthalpies by 0.05 eV per atom and volumes by 1.5% on average. Its competing phases and elements may have used any of our builds. Put on one zero, their energies agreed within 0.13 meV per atom in nine of ten, but about one magnetic run in fifty ended in another state."}, "notes": ["A learned potential took the relaxation's first steps, and DFT finished it. No distortion of lower symmetry was looked for, except any that an order of spins or orbitals brings, so the crystal may be unstable against one.", "The hull is built from a list of measured and predicted phases of these elements, in the same method. Most of those were relaxed by a learned potential and then loosely by DFT, which in a few left the potential's cell as it was.", "In our tests the cohesive energies of 22 transition metals missed by 0.4 eV per atom on average, and a compound carries its elements' errors in proportion.", "The states at the Fermi level are averaged over about 0.1 eV.", "A label such as Sc1 counts that element's sites, in the structure's order.", "Our list of phases has no other structure of this formula, so none was compared."], "values": {"formation_energy_eV_per_atom": -0.691, "energy_above_hull_meV_per_atom": 78, "cohesive_energy_eV_per_atom": 5.68, "band_gap_eV": 0.0, "states_at_fermi_level_per_eV_per_atom": 0.17, "unenhanced_sommerfeld_coefficient_mJ_per_K2_per_mol_of_atoms": 0.4, "density_g_per_cm3": 3.83, "volume_Å3_per_atom": 16.53, "magnetic_order": "none", "dimensions_of_bonding": 3, "is_polar": false, "nearest_neighbours_Å": {"Sc–C": 2.27, "Sc–Si": 2.94, "Sc–Ge": 2.97}, "neighbours": {"Sc1": "3 C at 2.28 Å, 3 Si at 2.94 Å and 9 Sc (3 at 3.12 and 6 at 3.31 Å)", "Sc2": "3 C at 2.27 Å, 3 Ge at 2.97 Å and 9 Sc (3 at 3.12 and 6 at 3.31 Å)", "Ge": "6 Sc at 2.97 Å", "Si": "6 Sc at 2.94 Å", "C": "6 Sc (3 at 2.27 and 3 at 2.28 Å) [CSc₆ octahedron, angles 87 to 94°]"}, "shortest_distances_of_other_pairs_Å": {"Ge–Ge": 3.31, "Si–Si": 3.31}, "lowest_mixture_of_other_formulas": [{"formula": "Sc4Ge2C", "space_group": "I4/mmm", "share_of_atoms": 0.438, "formation_energy_eV_per_atom": -0.89, "structure_is_from": "OQMD"}, {"formula": "Sc3C4", "space_group": "P4/mnc", "share_of_atoms": 0.312, "formation_energy_eV_per_atom": -0.554, "structure_is_from": "the Materials Project"}, {"formula": "ScSi", "space_group": "Cmcm", "share_of_atoms": 0.232, "formation_energy_eV_per_atom": -0.87, "structure_is_from": "the Materials Project"}, {"formula": "SiC", "space_group": "P6_3mc", "share_of_atoms": 0.018, "formation_energy_eV_per_atom": -0.3, "structure_is_from": "the Materials Project"}], "energy_above_that_mixture_meV_per_atom": 78}, "structure": {"cell": {"a": 3.308, "c": 13.951}, "sites": [["Sc", "2g", 0, 0, 0.3399], ["Sc", "2h", "1/3", "2/3", 0.1628], ["Ge", "1a", 0, 0, 0], ["Si", "1d", "1/3", "2/3", 0.5], ["C", "2i", "2/3", "1/3", 0.2509]], "relaxed_in": "r²SCAN", "before_relaxation": {"source": "a calculated one from the Open Quantum Materials Database", "space_group": "P-6m2", "cell": {"a": 3.309, "c": 13.984}, "sites": [["Sc", "2g", 0, 0, 0.34], ["Sc", "2h", "1/3", "2/3", 0.1628], ["Ge", "1a", 0, 0, 0], ["Si", "1d", "1/3", "2/3", 0.5], ["C", "2i", "2/3", "1/3", 0.2506]]}}, "notes_on_the_results": {"notes": ["Through its 3 C, each Sc shares edges with 3 Sc, and corners with 9 Sc (Sc–C–Sc 93 to 180°). That count leaves out Ge and Si.", "The formation energy is relative to hcp Sc (ferromagnetic in r²SCAN, unlike the real metal; the moments lower that metal by about 40 meV per Sc atom), diamond Ge, diamond Si and graphite.", "No lower state came from starting with parallel or opposed spins."]}, "run_times": {"relaxation_and_ground_state": ["The learned potential PET-MAD, first guess at the structure, which DFT may not use (8 atoms): 13 s on 4 vCPUs (AMD EPYC).", "r²SCAN single point, 9 runs (8 atoms): from 7 s (363 k-points, light settings) to 15 s (363 k-points, spin-polarised, light settings) on 4 vCPUs (AMD EPYC), summing to 1.7 min.", "r²SCAN single point, 3 runs (16 atoms, spin-polarised, light settings): from 10 s (242 k-points) to 17 s (288 k-points) on 16 vCPUs (AMD EPYC), summing to 42 s.", "r²SCAN relaxation (8 atoms, 363 k-points, 6 steps): 16 s on 4 vCPUs (AMD EPYC).", "r²SCAN relaxation (8 atoms, 900 k-points, 4 steps): 14 s on 16 vCPUs (AMD EPYC).", "r²SCAN single point with band energies (8 atoms, 432 k-points, bands at 150 k-points): 13 s on 4 vCPUs (AMD EPYC).", "Together these used 24 vCPU-minutes."]}}